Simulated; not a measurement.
{"formula": "Fr3RhCl6", "space_group": "C2/m", "property": "electric field gradients and quadrupole couplings", "method": {"name": "r²SCAN+rVV10", "program": "dft", "known_error": "In our tests on 74 crystals, 83 quadrupole couplings of various elements lay typically 10% from the measured ones, and within 25% four times in five, though small ones can be far off."}, "notes": ["The gradients are for atoms at rest. Vzz is the tensor's principal value of largest size. A coupling is the size of eQVzz/h, for the isotope's tabulated quadrupole moment Q (Stone, IAEA, INDC(NDS)-0833, 2021). A site's number counts its element's sites in the structure's order.", "We haven't compared a gradient at Fr1 and Fr2 with measurement, so the known error doesn't cover it.", "The values leave out spin–orbit coupling.", "The remaining notes are on the crystal's structure and ground state.", "Nearly all the compounds of Fr from which the hull is built are copies of like elements' compounds, so a missing competing phase is likelier than usual.", "In our tests on compounds of Rh, Ir, Pd, Pt or Au with oxygen or a halogen, the gap in r²SCAN+rVV10 was typically 30 to 50% narrower than HSE06's, which may itself be too wide."], "values": {"sites": {"Fr1": {"Vzz_1e21_V_per_m2": -8.86, "asymmetry": 0.02}, "Fr2": {"Vzz_1e21_V_per_m2": 3.48, "asymmetry": 0.6}, "Rh": {"Vzz_1e21_V_per_m2": 0.41, "asymmetry": 0.17}, "Cl1": {"Vzz_1e21_V_per_m2": 18.1, "asymmetry": 0.06, "Vzz_axis": "towards a neighbouring Rh", "isotope": "35Cl", "quadrupole_coupling_size_MHz": 35.8, "highest_NQR_line_MHz": 17.9}, "Cl2": {"Vzz_1e21_V_per_m2": 18.0, "asymmetry": 0.03, "Vzz_axis": "towards a neighbouring Rh", "isotope": "35Cl", "quadrupole_coupling_size_MHz": 35.5, "highest_NQR_line_MHz": 17.7}}}, "structure": {"cell": {"a": 13.254, "b": 7.564, "c": 8.145, "beta": 123.23}, "sites": [["Fr", "2a", 0, 0, 0], ["Fr", "4i", 0.2393, 0, 0.7405], ["Rh", "2d", 0, 0.5, 0.5], ["Cl", "4i", 0.2958, 0, 0.24], ["Cl", "8j", 0.0382, 0.2814, 0.3363]], "relaxed_in": "r²SCAN+rVV10", "starting_structure": "a guess, made by putting other elements into another crystal's structure, with its cell estimated from like compounds, by learned potentials and a fit to DFT's volumes"}, "ground_state": {"method": "r²SCAN+rVV10", "program": "dft", "energy_above_hull_meV_per_atom": 36, "magnetic_order": "none"}, "notes_on_the_results": {"notes": ["By Löwdin's projections, Cl1's p orbital along the axis of Vzz holds 1.64 electrons, and the two across it 1.96 each on average; Cl2's p orbital along the axis of Vzz holds 1.64 electrons, and the two across it 1.96 each on average. These counts move charge from anions to cations, so they compare only between sites with like neighbours, and to about 0.03 electron. In our tests such counts followed large changes of a gradient, but not always those of about 10%."]}, "run_times": {"this_property": ["r²SCAN+rVV10 single point with electric field gradients (10 atoms, 120 k-points): 27 s on 16 vCPUs (Intel Xeon).", "r²SCAN+rVV10 single point (10 atoms, 120 k-points): 39 s on 16 vCPUs (Intel Xeon).", "Together these used 18 vCPU-minutes."]}}